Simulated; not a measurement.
{"formula": "Mg2InVN4", "space_group": "Pmn2_1", "property": "band gap", "method": {"name": "HSE06, without phonons or spin–orbit coupling, but for the values that name the coupling", "program": "dft", "known_error": "In our tests on 150 semiconductors to which it gave 1 to 4 eV, HSE06 missed the measured gap by 0.3 eV on average, and was up to about 1 eV too narrow in ionic ones."}, "notes": ["HSE06's band edges were sought on its k-mesh, at points where the ground state's bands lie at or near their edges, and where its own levels pointed to a narrower gap. So a place that symmetry doesn't fix is usually taken from those bands, and is only rough.", "Coordinates of k are in the reciprocal axes of the conventional cell."], "values": {"band_gap_eV": 3.53, "gap_type": "indirect", "valence_top_at": "zone-boundary point k = (0, 0.5, 0)", "conduction_bottom_at": "near k = (0, 0.33, 0)", "least_direct_gap_eV": 3.6, "least_direct_gap_at": "near k = (0, 0.33, 0)", "band_gap_with_spin_orbit_eV": 3.53}, "structure": {"cell": {"a": 6.659, "b": 5.797, "c": 5.313}, "sites": [["Mg", "4b", 0.2481, 0.1677, 0], ["In", "2a", 0, 0.3444, 0.4987], ["V", "2a", 0, 0.6735, 0.9933], ["N", "2a", 0, 0.3722, 0.0898], ["N", "2a", 0, 0.6846, 0.6562], ["N", "4b", 0.2236, 0.8234, 0.1064]], "relaxed_in": "r²SCAN", "starting_structure": "a calculated one from the Alexandria database"}, "ground_state": {"method": "r²SCAN", "program": "dft", "energy_above_hull_meV_per_atom": 10, "band_gap_eV": 2.67, "magnetic_order": "none"}, "notes_on_the_results": {"notes": ["At their nearest, the two edges' k-points lie 0.18 Å⁻¹ apart.", "Spin–orbit coupling doesn't change the gap in r²SCAN on this structure, and so is taken not to change HSE06's."]}, "run_times": {"this_property": ["HSE06 single point with band energies (16 atoms, 54 k-points, bands at 10 k-points): 32 s on 16 vCPUs (AMD EPYC).", "r²SCAN+SOC single point with band energies (16 atoms, 48 k-points, with a search for the band edges over many further k-points): 38 s on 16 vCPUs (AMD EPYC).", "Together these used 19 vCPU-minutes.", "Of these, the runs added for a study of the band edges with spin–orbit coupling (methods run: r²SCAN+SOC) used 10 vCPU-minutes.", "A calculation may also rest on runs that weren't added for it."]}}